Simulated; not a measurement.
{"formula": "Ca3Ga2N4", "space_group": "C2/c", "property": "phonon spectrum", "method": {"name": "harmonic phonons by finite displacements in r²SCAN", "program": "The DFT code for the forces and phonopy 4.13 for the interpolation, with our own scripts for the force constants and sums", "known_error": "In our tests of r²SCAN on insulators without moments, the highest optical frequency at Γ, without any longitudinal shift, was typically 1.3% from the measured one (91 crystals) and the entropy at 298 K 1.2% (62), with nine in ten within about 6 and 4%, but one soft polar mode was 30% too low."}, "notes": ["The force constants are from frozen waves at 6 distinct wavevectors, on a superlattice that is at least 11 Å across.", "The LO–TO splitting is from Born charges and ε∞ found by perturbation theory with r²SCAN.", "The optical frequencies at Γ are without the shift of the longitudinal modes.", "The sums over the modes are given whether or not the crystal survives to each temperature, and leave out anharmonicity and thermal expansion.", "An instability between the calculated wavevectors could be missed, as could a weak one to a uniform strain.", "The Debye temperature is that of a Debye spectrum with the same mean frequency, and can lie far from the usual one, which rests on the sound waves.", "The dispersion's lines are in the reciprocal axes of the conventional cell, and run from Γ up to the wave that doubles the primitive cell. A point with * is interpolated, which is least sure for the lowest branches, and can make a real mode imaginary. At ζ = 0 the longitudinal modes have their shift for that direction.", "Wavevectors q are in the reciprocal axes of the conventional cell.", "The remaining notes are on the crystal's structure and ground state.", "The gap in r²SCAN is typically 20 to 30% too narrow, by our tests."], "values": {"has_imaginary_modes": false, "highest_frequency_cm-1": 707, "optical_frequencies_at_gamma_cm-1": [117, 125, 127, 131, 137, 142, 162, 171, 172, 177, 183, 184, 211, 211, 216, 225, 231, 233, 248, 258, 264, 274, 278, 294, 296, 299, 304, 308, 319, 330, 344, 348, 366, 372, 375, 404, 416, 425, 453, 458, 477, 496, 511, 546, 566, 570, 576, 610, 618, 677, 682], "highest_longitudinal_frequency_at_gamma_cm-1": 707, "frequencies_at_zone_boundary_cm-1": {"q = (1, 0, 0)": [79, 99, 103, 107, 112, 123, 141, 162, 164, 165, 166, 170, 190, 191, 192, 198, 218, 223, 224, 232, 237, 256, 259, 264, 271, 272, 275, 281, 281, 304, 310, 320, 329, 341, 361, 364, 385, 391, 404, 421, 450, 469, 476, 490, 519, 541, 554, 568, 601, 602, 606, 625, 670, 690], "q = (1/2, 1/2, 0)": [80, 90, 93, 104, 104, 132, 135, 137, 158, 163, 172, 175, 182, 184, 193, 203, 216, 220, 220, 236, 239, 248, 249, 265, 273, 273, 279, 283, 293, 299, 316, 323, 341, 341, 348, 374, 375, 385, 428, 433, 444, 453, 486, 497, 513, 526, 564, 575, 588, 601, 607, 622, 683, 695], "q = (1, 0, 1/2)": [82, 82, 123, 123, 127, 127, 144, 144, 157, 157, 174, 174, 196, 196, 208, 208, 216, 216, 237, 237, 245, 245, 257, 257, 274, 274, 285, 285, 305, 305, 307, 307, 324, 324, 362, 362, 398, 398, 435, 435, 457, 457, 501, 501, 518, 518, 548, 548, 560, 560, 662, 662, 671, 671], "q = (1/2, 1/2, 1/2)": [87, 94, 112, 116, 125, 130, 141, 148, 148, 158, 165, 170, 179, 183, 203, 209, 209, 220, 224, 234, 244, 251, 262, 276, 277, 278, 284, 285, 296, 299, 312, 327, 334, 342, 352, 358, 374, 400, 432, 434, 447, 480, 487, 500, 502, 521, 540, 549, 560, 563, 651, 664, 676, 686], "q = (0, 0, 1/2)": [97, 97, 116, 116, 133, 133, 137, 137, 139, 139, 171, 171, 175, 175, 195, 195, 197, 197, 218, 218, 259, 259, 268, 268, 279, 279, 286, 286, 311, 311, 331, 331, 341, 341, 353, 353, 388, 388, 423, 423, 458, 458, 482, 482, 508, 508, 533, 533, 567, 567, 653, 653, 688, 688]}, "dispersion_cm-1": {"(ζ, 0, 0)": {"ζ = 0": [0, 0, 0, 117, 125, 127, 131, 137, 148, 162, 171, 172, 177, 184, 184, 211, 212, 216, 225, 231, 233, 248, 258, 264, 274, 293, 296, 299, 304, 306, 308, 321, 330, 344, 366, 372, 375, 378, 404, 416, 425, 453, 477, 496, 511, 543, 566, 570, 576, 607, 618, 630, 677, 682], "ζ = 1/2*": [59, 65, 93, 106, 113, 121, 143, 143, 155, 166, 168, 172, 177, 183, 189, 201, 215, 218, 221, 240, 247, 250, 259, 262, 273, 278, 287, 287, 292, 299, 319, 323, 327, 345, 361, 364, 382, 386, 402, 425, 429, 460, 481, 498, 510, 542, 560, 569, 584, 605, 620, 625, 673, 686], "ζ = 1": [79, 99, 103, 107, 112, 123, 141, 162, 164, 165, 166, 170, 190, 191, 192, 198, 218, 223, 224, 232, 237, 256, 259, 264, 271, 272, 275, 281, 281, 304, 310, 320, 329, 341, 361, 364, 385, 391, 404, 421, 450, 469, 476, 490, 519, 541, 554, 568, 601, 602, 606, 625, 670, 690]}, "(0, ζ, 0)": {"ζ = 0": [0, 0, 0, 117, 125, 127, 131, 138, 143, 162, 171, 174, 177, 183, 184, 211, 212, 216, 231, 233, 234, 248, 258, 264, 274, 278, 294, 299, 304, 307, 308, 319, 330, 348, 352, 366, 373, 375, 416, 425, 453, 458, 467, 496, 511, 546, 558, 566, 576, 601, 610, 618, 682, 707], "ζ = 1/2*": [59, 90, 100, 102, 119, 137, 139, 144, 145, 148, 165, 172, 188, 192, 194, 201, 208, 220, 233, 238, 243, 245, 256, 261, 266, 270, 281, 288, 292, 302, 305, 325, 332, 350, 351, 375, 376, 384, 429, 436, 438, 465, 469, 502, 521, 523, 564, 574, 587, 600, 607, 621, 678, 702], "ζ = 1": [79, 99, 103, 107, 112, 123, 141, 162, 164, 165, 166, 170, 190, 191, 192, 198, 218, 223, 224, 232, 237, 256, 259, 264, 271, 272, 275, 281, 281, 304, 310, 320, 329, 341, 361, 364, 385, 391, 404, 421, 450, 469, 476, 490, 519, 541, 554, 568, 601, 602, 606, 625, 670, 690]}, "(0, 0, ζ)": {"ζ = 0": [0, 0, 0, 117, 127, 131, 137, 142, 153, 162, 171, 172, 177, 184, 187, 211, 216, 225, 231, 231, 233, 248, 258, 264, 274, 281, 296, 299, 299, 304, 308, 330, 335, 344, 366, 368, 372, 375, 404, 425, 433, 453, 477, 496, 498, 511, 559, 566, 570, 576, 618, 677, 682, 685], "ζ = 1/4*": [63, 65, 82, 117, 127, 129, 136, 137, 152, 155, 163, 166, 178, 184, 197, 201, 209, 216, 220, 226, 243, 248, 263, 268, 270, 284, 292, 299, 307, 308, 322, 328, 337, 345, 354, 358, 383, 385, 406, 434, 442, 456, 475, 496, 501, 504, 542, 555, 566, 574, 633, 668, 687, 687], "ζ = 1/2": [97, 97, 116, 116, 133, 133, 137, 137, 139, 139, 171, 171, 175, 175, 195, 195, 197, 197, 218, 218, 259, 259, 268, 268, 279, 279, 286, 286, 311, 311, 331, 331, 341, 341, 353, 353, 388, 388, 423, 423, 458, 458, 482, 482, 508, 508, 533, 533, 567, 567, 653, 653, 688, 688]}}, "density_of_states": {"bin_width_cm-1": 40, "percent_of_modes": [0, 2, 6, 10, 10, 9, 11, 9, 8, 5, 4, 4, 6, 4, 5, 2, 3, 3]}, "mean_frequency_cm-1": 323, "mean_frequency_by_element_cm-1": {"Ca": 214, "Ga": 231, "N": 451}, "debye_temperature_of_the_mean_frequency_K": 620, "widest_gap_cm-1": 0, "zero_point_energy_meV_per_atom": 60.1, "vibrational_free_energy_meV_per_atom": {"50 K": 60, "100 K": 59, "200 K": 49, "298 K": 32, "600 K": -57, "1000 K": -233}, "vibrational_entropy_J_per_K_mol_atoms": {"50 K": 1.0, "100 K": 4.5, "200 K": 13.0, "298 K": 20.3, "600 K": 35.7, "1000 K": 48.0}, "isochoric_heat_capacity_J_per_K_mol_atoms": {"50 K": 2.5, "100 K": 8.4, "200 K": 16.3, "298 K": 20.0, "600 K": 23.5, "1000 K": 24.4}, "isochoric_specific_heat_at_298_K_J_per_g_K": 0.57, "mean_on_site_force_constant_N_per_m": {"Ca": 124, "Ga": 275, "N": 185}, "rms_displacement_along_one_axis_at_298_K_Å": {"Ca": 0.086, "Ga": 0.066, "N": 0.077}, "rms_displacement_along_one_axis_at_0_K_Å": {"Ca": 0.049, "Ga": 0.036, "N": 0.056}, "rms_displacement_by_axis_at_298_K_Å": {"Ca": {"a": 0.078, "b": 0.079, "c": 0.099}, "Ga": {"a": 0.068, "b": 0.063, "c": 0.066}, "N": {"a": 0.075, "b": 0.072, "c": 0.083}}}, "structure": {"cell": {"a": 10.628, "b": 8.321, "c": 5.553, "beta": 91.19}, "sites": [["Ca", "4e", 0, 0.1016, 0.25], ["Ca", "8f", 0.1163, 0.3647, 0.5449], ["Ga", "8f", 0.203, 0.1192, 0.9054], ["N", "8f", 0.1178, 0.325, 0.0185], ["N", "8f", 0.158, 0.0812, 0.568]], "relaxed_in": "r²SCAN", "starting_structure": "a measured one from the Crystallography Open Database"}, "ground_state": {"method": "r²SCAN", "program": "dft", "energy_above_hull_meV_per_atom": 0, "magnetic_order": "none"}, "notes_on_the_results": {"notes": ["The zone's boundary is listed only where a wave doubles the cell. The softest mode there has 57% of its kinetic energy on Ca and 36% on Ga. Ca moves furthest.", "The spectrum has no gap wider than 6 cm⁻¹."]}, "run_times": {"this_property": ["r²SCAN single point, 29 runs (18 atoms, 64 k-points): 20 to 34 s each on 4 vCPUs (AMD EPYC), summing to 13 min.", "r²SCAN single point, 96 runs (36 atoms, 32 k-points): 13 to 40 s each on 16 vCPUs, summing to 33 min.", "r²SCAN DFPT permittivity and Born charges with their ground state (18 atoms, 72 k-points, further k-points of its own for the field's response): 46 s on 16 vCPUs (AMD EPYC).", "phonopy, phonon spectrum and thermal properties from given force constants (18 atoms): 6 s on 4 vCPUs (AMD EPYC).", "phonopy, phonon density of states from given force constants (18 atoms): 3 s on 4 vCPUs (AMD EPYC).", "phonopy, phonon dispersion from given force constants (18 atoms): 2 s on 4 vCPUs (AMD EPYC).", "Together these used 10 vCPU-hours."]}}